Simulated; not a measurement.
{"formula": "ScF3", "space_group": "Pm-3m", "property": "the electronic and static permittivities, Born charges and optical vibrations at Γ", "method": {"name": "the dielectric response, starting from the crystal as relaxed in RPBE", "program": "our DFT code", "run_in": "RPBE", "as_run": ["Our DFT code calculated the response to a field and the vibrations at Γ by perturbation theory in RPBE, for the relaxed crystal."], "by_quantity": ["birefringence: RPBE, of the electrons alone, at long wavelengths; in size", "refractive index: RPBE, of the electrons alone, at long wavelengths"], "in_general": "Perturbation theory gives the electronic permittivity and, except in most magnets, the Born charges. Where it can't take the ground state's functional, another stands in. Harmonic vibrations give the ions' part. Against measurements, r²SCAN's electronic permittivity was typically 5% off (HSE06's 2%), at worst 31% high or 66% low, and the top frequency 3%. Across 120 crystals, r²SCAN's static permittivity was typically 4% off below 20, and 21% above. Our DFT code gives the electrons' response and force constants. A repeat uses VASP. Our own scripts take slopes where runs give only forces or Berry phases, impose symmetry and sum rules, find the modes, and apply Gonze and Lee's formulas."}, "notes": ["Our DFT code calculated the response to a field and the vibrations at Γ by perturbation theory in RPBE, for the relaxed crystal."], "structure": {"cell": {"a": 4.106}, "sites": [["Sc", "1a", 0, 0, 0], ["F", "3d", 0.5, 0, 0]], "relaxed_in": "RPBE", "starting_structure": "a measured one from the Crystallography Open Database"}, "values": {"electronic_permittivity": 2.21, "static_permittivity": 9.7, "refractive_index": 1.486, "birefringence": 0, "lowest_optical_vibration_at_Γ_in_cm⁻¹": 137, "highest_vibration_at_Γ_without_the_longitudinal_shift_in_cm⁻¹": 384, "highest_vibration_at_Γ_with_the_longitudinal_shift_in_cm⁻¹": 609}, "notes_on_the_results": {"notes": ["Electronic permittivity ε∞, with the ions held: 2.21. Well below the gap and above the vibrations, the mean gives a refractive index of 1.486.", "Born charges in e, as means over directions: Sc +4.00, F −1.33 (principal values −2.70, −0.65 and −0.65).", "Static permittivity, with the ions free and the cell held: 9.71. Of the 7.50 that the ions add to the mean, 5.00 comes from the vibration at 195 cm⁻¹ (kinetic energy 57% F and 43% Sc) and 2.50 from that at 384 cm⁻¹ (87% F and 13% Sc). The polar vibrations' mean frequency, weighted by what each adds and taken over inverse squares, is 224 cm⁻¹.", "Optical vibrations at Γ, without the longitudinal shift, in cm⁻¹: 137 (×3), 195* (×3), 384* (×3). Those marked * are infrared-active. The lowest one's kinetic energy is 100% F, and the highest one's 87% F and 13% Sc. With the field that a long polar wave brings, the highest frequency in any direction is 609 cm⁻¹, and that vibration's kinetic energy is 63% F and 37% Sc."]}, "run_times": {"this_calculation": ["Our DFT code, RPBE DFPT Γ-point phonons, permittivity and Born charges with their ground state (4 atoms, 128 k-points): 10 s on 4 vCPUs (Intel Xeon)."]}}